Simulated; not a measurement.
{"formula": "Ac2AsH2Cl", "space_group": "P-3m1", "property": "electric field gradients and quadrupole couplings", "method": {"name": "r²SCAN", "program": "dft", "known_error": "In our tests on 74 crystals, 83 quadrupole couplings of various elements lay typically 10% from the measured ones, and within 25% four times in five, though small ones can be far off."}, "notes": ["The gradients are for atoms at rest. Vzz is the tensor's principal value of largest size. A coupling is the size of eQVzz/h, for the isotope's tabulated quadrupole moment Q (Stone, IAEA, INDC(NDS)-0833, 2021).", "We haven't compared a gradient at Ac with measurement, so the known error doesn't cover it.", "Our tests had no ²H.", "The values leave out spin–orbit coupling.", "The remaining notes are on the crystal's structure and ground state.", "The gap in r²SCAN is typically 20 to 30% too narrow, by our tests."], "structure": {"cell": {"a": 4.327, "c": 8.116}, "sites": [["Ac", "2d", "1/3", "2/3", 0.2371], ["As", "1a", 0, 0, 0], ["H", "2d", "1/3", "2/3", 0.7194], ["Cl", "1b", 0, 0, 0.5]], "relaxed_in": "r²SCAN", "starting_structure": "a calculated one from the Alexandria database"}, "values": {"sites": {"Ac": {"Vzz_1e21_V_per_m2": 26.5, "asymmetry": 0.0}, "As": {"Vzz_1e21_V_per_m2": -0.24, "asymmetry": 0.0, "isotope": "75As", "quadrupole_coupling_size_MHz": 1.81, "highest_NQR_line_MHz": 0.906}, "H": {"Vzz_1e21_V_per_m2": -0.3, "asymmetry": 0.0, "isotope": "2H", "quadrupole_coupling_size_MHz": 0.02, "highest_NQR_line_MHz": 0.015}, "Cl": {"Vzz_1e21_V_per_m2": 1.24, "asymmetry": 0.0, "Vzz_axis": "along c", "isotope": "35Cl", "quadrupole_coupling_size_MHz": 2.44, "highest_NQR_line_MHz": 1.22}}}, "ground_state": {"method": "r²SCAN", "program": "dft", "energy_above_hull_meV_per_atom": 4, "magnetic_order": "none"}, "notes_on_the_results": {"notes": ["By Löwdin's projections, Cl's p orbital along the axis of Vzz holds 1.75 electrons, and the two across it 1.79 each on average. These counts move charge from anions to cations, so they compare only between sites with like neighbours, and to about 0.03 electron. In our tests an imbalance of under 0.2 electron followed the gradient poorly."]}, "run_times": {"this_property": ["r²SCAN single point with electric field gradients (6 atoms, 375 k-points): 17 s on 4 vCPUs (Intel Xeon).", "r²SCAN single point (6 atoms, 375 k-points): 16 s on 4 vCPUs (Intel Xeon).", "Together these used 2.2 vCPU-minutes."]}}